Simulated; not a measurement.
{"formula": "Ca3GaP3", "space_group": "Pnma", "property": "refractive index and optical absorption", "method": {"name": "r²SCAN by independent particles, moved to HSE06's gap, without excitons, local fields, phonons or spin–orbit coupling", "program": "dft", "known_error": "In our tests on 54 crystals with direct gaps over 1.2 eV, it missed the refractive index measured below the gap by 3% on average, while Abbe numbers were about a quarter too high, and absorption near the edge was often only half the measured."}, "notes": ["The onsets share the error of HSE06's gap. In our tests on 150 semiconductors to which it gave 1 to 4 eV, HSE06 missed the measured gap by 0.3 eV on average, and was up to about 1 eV too narrow in ionic ones."], "caution": "Some of these results are doubtful; see the notes after them.", "values": {"refractive_index_at_long_wavelengths": 2.89, "electronic_permittivity": 8.33, "refractive_index_at_589_nm": 3.31, "refractive_index_at_589_nm_by_polarisation": {"along a": 3.32, "along b": 3.29, "along c": 3.31}, "birefringence_at_long_wavelengths": 0.054, "birefringence_at_589_nm": 0.023, "abbe_number": null, "onset_of_direct_absorption_at_1_per_μm_eV": 1.78, "onset_above_band_gap_eV": 0.49, "onset_of_direct_absorption_at_10_per_μm_eV": 2.72, "direct_absorption_at_589_nm_per_μm": 2.5, "efficiency_of_an_ideal_solar_cell_0.5_μm_thick_by_direct_absorption_percent": 19.4}, "structure": {"cell": {"a": 11.97, "b": 4.07, "c": 13.068}, "sites": [["Ca", "4c", 0.0692, 0.25, 0.1063], ["Ca", "4c", 0.2738, 0.25, 0.2881], ["Ca", "4c", 0.3549, 0.25, 0.0003], ["Ga", "4c", 0.0594, 0.25, 0.7024], ["P", "4c", 0.042, 0.25, 0.3503], ["P", "4c", 0.1005, 0.25, 0.8838], ["P", "4c", 0.2431, 0.25, 0.6251]], "relaxed_in": "r²SCAN", "starting_structure": "a calculated one from the Alexandria database"}, "ground_state": {"method": "r²SCAN", "program": "dft", "energy_above_hull_meV_per_atom": 0, "magnetic_order": "none"}, "notes_on_the_results": {"notes": ["Every transition is moved up by 0.36 eV, which makes the least direct gap 1.29 eV, as in HSE06. That is also its band gap.", "The transition across r²SCAN's least direct gap, at Γ, is forbidden or nearly so: its Kane energy 2|p|²/m is under 0.01 eV. The first transition at that point whose mean Kane energy is 1 eV or more lies 0.81 eV higher.", "Direct absorption that is under 1 per μm, but can still matter in a thick piece, begins at the least direct gap of 1.29 eV.", "Some polarisation reaches 1 per μm at 1.66 eV, and at 1.95 eV all of them do, a spread of 0.29 eV. By axis, it is first reached at 1.95 eV along a, 1.66 eV along b and 1.86 eV along c.", "Up to 8 eV, the mean ε₂, smoothed by 0.1 eV, has a peak of 15 at 3.9 eV.", "Light of 589 nm lies above the direct gap, so the index there is the real part of a complex one, which we haven't tested and which can change fast with the wavelength. The mean index rises by 0.3525 from 656 to 486 nm, for an Abbe number of 6.5, which doesn't count, since the crystal absorbs at or near those wavelengths.", "Sunlight (AM1.5G) offers 36.1 mA/cm² above the band gap of 1.29 eV, of which a film 500 nm thick on a mirror, with no reflection at its front, absorbs 21.5. With only the radiative loss of a perfect absorber with that gap, a film's efficiency would be 19.4%.", "The remaining notes are on the crystal's structure and ground state.", "Learned potentials relaxed some other structures of this formula and put them higher, and DFT didn't calculate them, so one may still be lower.", "At its size, the gap in r²SCAN is typically 20 to 40% too narrow, by our tests, and can be under half the real one."]}, "run_times": {"this_property": ["HSE06 single point with band energies (28 atoms, 24 k-points, bands at 2 k-points): 42 s on 32 vCPUs (AMD EPYC).", "r²SCAN single point with independent-particle optics, 2 runs (28 atoms, 48 k-points): 30 s (1 k-point for the optics, 101 empty bands) and 11 min (178 empty bands, k·p interpolation between the k-points) on 16 vCPUs (AMD EPYC).", "Together these used 3.4 vCPU-hours."]}}